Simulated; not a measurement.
{"formula": "Rb4BiNp3S8", "space_group": "R-3m", "property": "magnetic ordering temperature, exchange couplings and magnons", "method": {"name": "r²SCAN+rVV10 fit to collinear orders' energies, with a classical Monte Carlo", "program": "The DFT code and UppASD 6.0.2", "known_error": "Our tests had too few crystals with such spins to give its error."}, "notes": ["These values belong to the calculated collinear order, which may well not be the real one, and another order would have others.", "The couplings are from the energies of collinear orders, with the relaxed crystal held. 11 runs were made, in cells of up to 32 atoms. The k-meshes have 24 to 50 points.", "The Curie–Weiss temperature is much rougher than an ordering temperature, and can have the wrong sign where couplings compete.", "With the same couplings, quantum spins S would have mean-field and Curie–Weiss temperatures (S + 1)/S times as large as these classical ones.", "The remaining notes are on the crystal's structure and ground state.", "A partly filled 5f shell has several states in r²SCAN, and a calculation can end in one that is up to 0.1 eV per atom above the lowest, with another gap and another ranking of the magnetic orders.", "The ground state's moments on neptunium are the spins alone, without the orbital moments that spin–orbit coupling brings. The real moments on neptunium, and their order, may be quite different, or they may vanish.", "r²SCAN puts the filled 5f levels of neptunium too high and the empty ones too low, so the real gap may be much wider than r²SCAN's.", "The ground state's two gaps alone don't show whether spin–orbit coupling has inverted the bands.", "With spin–orbit coupling a gap in r²SCAN+rVV10 is usually too narrow, unless the bands are inverted, so it needn't be nearer the real one than the gap without.", "r²SCAN+rVV10 can choose the wrong magnetic order, or give one to a crystal that really has none."], "caution": "Some of these results are doubtful; see the notes after them.", "structure": {"cell": {"a": 8.328, "c": 22.848}, "sites": [["Rb", "3a", 0, 0, 0], ["Rb", "9e", 0.5, 0, 0], ["Bi", "3b", 0, 0, 0.5], ["Np", "9d", 0.5, 0, 0.5], ["S", "6c", 0, 0, 0.2325], ["S", "18h", 0.1654, 0.8346, 0.1001]], "relaxed_in": "r²SCAN+rVV10", "starting_structure": "a calculated one from the Alexandria database"}, "values": {"curie_temperature_K": null}, "ground_state": {"method": "r²SCAN+rVV10", "program": "dft", "energy_above_hull_meV_per_atom": 0, "magnetic_order": "ferromagnetic", "kind_of_order_is_decided_in_this_method": false}, "notes_on_the_results": {"notes": ["Because of the f moments of Np, none of the figures below is given as a value.", "They are fitted to E = −Σ J e·e over pairs of unit vectors, so a positive J favours parallel spins. There are 5 couplings, out to 8.3 Å, which take in those of longer bonds. Of the couplings, 2 are too small to tell from none, and taken as none. The fit misses the energies by 0.50 meV per spin, where those energies span 13 meV per spin. So large a misfit could hide weak couplings that matter, so the results are rough. The spins are Np 4.0 μB, by the orders' net moments. Spin–orbit coupling is left out, and the functional describes the f moments of Np badly, so what follows may be far from the truth.", "The chief couplings in meV, each with the first atom's number of such neighbours: Np–Np −2.43 (4 at 4.16 Å), +3.83 (4 at 7.21 Å), +3.70 (2 at 8.33 Å).", "All of one atom's couplings add up to: Np +13.0 meV.", "Cooled in UppASD, the model ends in a spiral or canted state, 1.7 meV per spin below this order. That gain is 21.0% of the cooled state's energy. In that state the Np–Np pairs at 4.16 Å that are parallel in this order have a mean cosine of −0.50, and the Np–Np pairs at 8.33 Å that are parallel in this order have a mean cosine of −0.50.", "In a classical Monte Carlo (UppASD) the cooled state orders at 25 K, against 64 K in mean field. That state isn't the collinear order that was calculated. In one direction its order has next to no stiffness, since its layers or chains are hardly coupled or since couplings cancel, and a lone layer or chain of such spins never quite orders. So the Monte Carlo's figure is only an estimate: the temperature at which the order spreads across the finite sample that was simulated, or across one of its layers. Whether and where the real crystal orders would depend on its anisotropy and on quantum fluctuations, which are left out. The Curie–Weiss temperature is +50 K for these classical spins.", "The remaining notes are on the crystal's structure and ground state.", "The magnetic order is undecided, since the lowest states are too close to rank with confidence.", "The gap depends on the order: in r²SCAN+rVV10 and on the same k-points, another state, with opposed spins and no net moment, has a gap that is 0.15 eV wider."]}, "run_times": {"this_property": ["r²SCAN+rVV10 single point, 11 runs (spin-polarised): from 2.3 min (16 atoms, 50 k-points) to 21 min (32 atoms, 24 k-points) on 16 vCPUs, summing to 94 min.", "UppASD, classical Heisenberg Monte Carlo temperature scan with the model's ground state (3 spins and 15 couplings per cell, supercells of some thousands of spins): 1.9 min on 16 vCPUs (AMD EPYC).", "Together these used 25 vCPU-hours."]}}